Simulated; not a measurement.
{"formula": "KLi4NbO5", "space_group": "P-1", "property": "point defect", "of": {"defect": "N on O's site", "site": ["O", "2i", 0.424, 0.7125, 0.869]}, "method": {"name": "r²SCAN supercell at one k-point, searched from several starting structures in PBEsol, relaxed in VASP, given its energies by single points in our DFT code, corrected for its size, and set against HSE06's band edges", "program": "VASP 6.6.1 for the supercells' structures, with our DFT code for their energies, our DFT code for the band edges and the permittivity, and pydefect 0.10.1 for the correction", "known_error": "Twenty-four acceptors' levels were 0.26 eV from measured ones on average, and mostly too deep; formation energies were 0.5 eV off for Schottky and Frenkel pairs, nearly all in halides, and a like calculation of neutral oxygen vacancies was 0.8 eV off. All those tests but the oxygen vacancies' had VASP's energies for the supercells, and not our DFT code's. The cells weren't relaxed again in our DFT code, which would usually change the energies only slightly. A capture's relaxation and emission peak are more sensitive to that."}, "notes": ["The remaining notes are on the crystal's structure and ground state.", "In a wide-gap oxide of Ti, V, Nb, Ta, Mo or W, the gap in r²SCAN is typically 0 to 15% below the measured edge of absorption, by our tests."], "caution": "Some of these results are doubtful; see the notes after them.", "structure": {"cell": {"a": 5.774, "b": 5.886, "c": 8.212, "alpha": 88.22, "beta": 79.08, "gamma": 60.74}, "sites": [["K", "2i", 0.1139, 0.237, 0.0829], ["Li", "2i", 0.0952, 0.6107, 0.4159], ["Li", "2i", 0.1603, -0.0018, 0.3788], ["Li", "2i", 0.3859, 0.6637, 0.1142], ["Li", "2i", 0.4079, 0.3956, 0.602], ["Nb", "2i", 0.3558, 0.9396, 0.6988], ["O", "2i", 0.0221, 0.8158, 0.2257], ["O", "2i", 0.2408, 0.7562, 0.553], ["O", "2i", 0.2799, 0.2351, 0.4659], ["O", "2i", 0.424, 0.7125, 0.869], ["O", "2i", 0.474, 0.1649, 0.7785]], "relaxed_in": "r²SCAN", "starting_structure": "a calculated one from the Materials Project"}, "values": {"host_band_gap_eV": 5.59, "stable_charges": null, "transition_levels": [{"charges": "+3/+2", "above_valence_band_eV": null, "below_conduction_band_eV": null}, {"charges": "+2/0", "above_valence_band_eV": null, "below_conduction_band_eV": null}, {"charges": "0/-1", "above_valence_band_eV": null, "below_conduction_band_eV": null}], "formation_energy_with_fermi_level_at_valence_band_top_eV": {"+3": null, "+2": null, "+1": null, "0": 2.2, "-1": 4.16}, "formation_energy_with_fermi_level_in_mid_gap_eV": 1.36, "growth_for_these_energies": {"favours_the_defect": "most", "chemical_potentials_from_elements_at_0_K_eV": {"N": -1.03, "O": -4.17}, "in_equilibrium_with": ["N₂ gas at 1000 K and 1 bar", "solid K₃NbO₄ (structure by analogy)", "solid KLi₆NbO₆ from OQMD", "solid LiNb₃N₄ from our own calculations"]}, "unpaired_electrons": {"+3": null, "+2": null, "0": 1, "-1": 0}, "capture_of_a_carrier": {"charge_before": 0, "captures": "electron", "zero_phonon_line_eV": 3.63, "relaxation_energy_eV": 1.25, "mean_phonon_energy_meV": 70, "huang_rhys_factor": 18.0, "classical_barrier_to_nonradiative_capture_eV": 1.13, "emission_peak_if_radiative_eV": 2.38, "emission_width_at_300_K_eV": 0.74}}, "ground_state": {"method": "r²SCAN", "program": "our DFT code", "energy_above_hull_meV_per_atom": 0, "magnetic_order": "none"}, "notes_on_the_results": {"notes": ["Charges from +3 to −1 were calculated, in a supercell of 88 atoms whose images lie 10.3 Å apart. There, at one mean-value k-point, away from Γ, VASP relaxed 20 defect structures with PBEsol, and then, with r²SCAN, the best at each charge that the defect held. A relaxation stops, often at its first step in the second functional, once it is predicted to gain under 4 meV more in the first or 8 meV in the second, and that gain is counted. One that runs out of steps may have up to 50 meV left. The size correction (after Kumagai and Oba) uses a static permittivity of 9.7 to 13.5 by axis. Of three sites it is on the one that is lowest at a charge of −1, by 0.51 and 0.52 eV in PBEsol. Its other charges were started only there, and on another site its levels may differ. Of the five sites that O has, only three were calculated.", "Aligned by the mean electrostatic potential, HSE06's valence-band top lies 0.75 eV below r²SCAN's, and its conduction-band bottom 0.38 eV above r²SCAN's, whose gap is 4.46 eV with the supercell's settings. Unless it is said below, a deep level stays put while those edges move, so its depth changes by that edge's shift.", "The formation energies and levels are from single points in our DFT code with r²SCAN, at the same k-point, on the structures that VASP relaxed: the perfect cell's and the defect's at charges of +3, +2, +1, 0 and −1. The elements' energies are our DFT code's too, as the chemical potentials are. The structures, the spins, the orbitals that decide which states count and the relaxation that follows a capture are VASP's. So are r²SCAN's own gap and band edges above, and the energy by which the perfect crystal traps a carrier, which therefore compares only roughly with the energies here.", "A charge between +2 and 0 may be stable too.", "At a charge of −1, it has 1 Nb at 1.82 Å and 2 Li at 1.95 to 2.01 Å, where O had 1 Nb at 1.86 Å and 2 Li at 1.95 to 2.01 Å. At a charge of 0, with one unpaired electron and 67% of the atoms' spin on one N, it has 1 Nb at 1.96 Å and 2 Li at 2.01 to 2.06 Å, where O had 1 Nb at 1.86 Å and 2 Li at 1.95 to 2.01 Å. At a charge of +2, with one unpaired electron and 61% of the atoms' spin on one N, it has 1 O at 1.39 Å, where O had 1 Nb at 1.86 Å and 2 Li at 1.95 to 2.01 Å (of which 2 Li are now 2.37 to 2.94 Å away and 1 Nb is now 2.07 Å away), and lies 1.0 Å off the site. At a charge of +3, it has 2 O at 1.48 Å and 1 Nb at 2.02 Å, where O had 1 Nb at 1.86 Å and 2 Li at 1.95 to 2.01 Å (of which 2 Li are now 2.85 to 3.91 Å away), and lies 1.7 Å off the site.", "At a charge of 0 the defect can capture an electron from the conduction-band bottom, which frees 3.63 eV. The atoms then move, by 2.1 amu^½ Å in mass-weighted distance, and give 1.25 eV to phonons, so the emission peaks at 2.38 eV. Of that relaxation, 0.43 eV is the correction for the cell's size, mostly for the ions' polarisation beyond it. The motion and its forces are only those within the cell. By the forces that set off that motion, the phonons' mean energy is 70 meV, and so the Huang–Rhys factor is 18. That makes the band 0.69 eV wide at half its height in the cold, and 0.74 eV at 300 K. The two states' parabolas cross 1.1 eV up, which is the classical barrier to capture without light. Any error in HSE06's gap passes into these energies. Stiff modes rule the phonons' mean energy, so the Huang–Rhys factor is a lower bound. The electron is taken from its band's edge, though by this method it first traps itself in this crystal, by 0.87 eV, which would lower the zero-phonon line by as much. In our tests in GaN, this method's emission peaks were 0.15 to 0.9 eV too low.", "N₂ and O₂ are taken as no richer than at 1000 K and 1 bar, and all else is at 0 K. With the Fermi level near enough to the valence-band top, or less than 1.43 eV below the conduction-band bottom, its energy may be below zero, and if so it would form until it had pushed the Fermi level back.", "By this method, the last hole at a charge of +3 is bound hardly more deeply, if at all, than one that traps itself in the perfect crystal, which gains 0.76 eV with its self-interaction avoided. So it may belong or pass to the host, and that charge may not be stable. Only the nearest neighbours are listed, so longer bonds may be left out. In such a compound of Nb, HSE06's gap may be too wide as well as too narrow, and the levels' depths err with it. The edges' error also passes into the formation energies of charged states, and of those with a shallow or localised carrier.", "At one or more charges, the potentials at the distant atoms, on which the correction for the supercell's size is aligned, disagree among themselves. So that correction is unusually uncertain there, and the values that it's likeliest to spoil aren't given.", "With two or more holes, this defect may have a lower structure than the search found, since the atoms around it can then bond or move in more ways than were tried. So the values that this is likeliest to change aren't given, and the others are for the structures that were found."]}, "run_times": {"this_property": ["Our DFT code, r²SCAN single point (22 atoms, 48 k-points): 10 s on 4 vCPUs (AMD EPYC).", "Our DFT code, HSE06 single point with band energies (22 atoms, 24 k-points, bands at 5 k-points): 2.1 min on 16 vCPUs (AMD EPYC).", "Our DFT code, r²SCAN single point with band energies (22 atoms, 75 k-points, bands at 4 k-points): 7 s on 16 vCPUs (AMD EPYC).", "Our DFT code, r²SCAN DFPT Γ-point phonons, permittivity and Born charges with their ground state (22 atoms, 48 k-points, further k-points of its own for the field's response): 42 s on 16 vCPUs (AMD EPYC).", "pydefect, finite-size charge corrections, 24 runs: 2 to 3 s each on 4 vCPUs (AMD EPYC), summing to 55 s.", "Our DFT code, r²SCAN single point, 6 runs (88 atoms, 1 k-point): from 35 s (charged cell) to 2.0 min (spin-polarised) on 4 vCPUs (Intel Xeon), summing to 6.5 min.", "Its runs, timed or not, include those on the perfect crystal, and any on an element, but not those behind its hull of competing phases."]}}